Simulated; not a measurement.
{"material": "amorphous Ti₂₉Ba₂₇Zr₂₄Hf₂₀ oxide", "family": "amorphous high-κ oxides", "design": {"base": "Hf", "second": "Ti", "second_percent": 29, "third": "Zr", "third_percent": 24, "fourth": "Ba", "fourth_percent": 27, "nitrogen": 0}, "nominal_atomic_percent": {"Ba": 9.89, "Hf": 7.33, "O": 63.37, "Ti": 10.62, "Zr": 8.79}, "method": "One cell of this glass, which learned potentials quenched from the melt and DFT then relaxed. One cell's values scatter about the glass's. Springs kept the hot anions from pairing. So fast a quench leaves more disorder than a real glass has, and the composition may really crystallise or unmix. VASP then calculated the cells in r²SCAN+rVV10 at one k-point, without spin. A cell counts as relaxed if no force is over 0.15 eV/Å. A learned potential proposes how the ions follow a strain or a field, and directions in which it slides are pinned. That can leave one cell's modulus a fifth too high. The moduli are Voigt's averages, an upper bound. Neighbours are counted within 1.32 times the cation's usual distance to its three nearest anions, and their means are over the cations. The mean bond length averages each kind of bond's median. The formation energy is from the elements' crystals and molecules, whose runs had their own cutoff and k-meshes, with no correction. The electrons' responses are plain r²SCAN's. The spectrum is of independent electrons on a finer mesh, with the empty bands raised by HSE06's shift. Tauc's line is fitted where α is 30,000 to 200,000 per cm, and no gap is given where it ends well below the cells' lowest transitions. The index is at 633 nm, from ε∞ in a finite field, with that spectrum's dispersion.", "check_against_measurements": {"summary": "Against measurements on dense films and bulk glasses of oxides and oxynitrides, this method's mean error, and its root-mean-square error in a change, were: density 1% low and 5% (45 cases); Young's modulus 18% low and 21% (29 cases); index 1% high and 3% (34 cases); dielectric constant κ 3% low and 37% (76 cases); Tauc gap 13% low and 23% (31 cases, and 1 with no value). Over amorphous materials of all sorts, they were 1% high and 2% for 50 bond lengths, and 1% high and 13% for 53 coordination numbers. No formation energy or thermal conductivity was compared.", "properties": {"density": {"bar": "met", "least_change_taken_as_resolved": "12%"}, "Young's modulus": {"bar": "missed, with an error in a change of 21% (23% among films), against a bar of 11% and 64% for predicting no change", "least_change_taken_as_resolved": "26%"}, "refractive index": {"bar": "missed, with an error in a change of 4.1% among films, against a bar of 3.5% and 19% for predicting no change", "least_change_taken_as_resolved": "7%"}, "dielectric constant κ": {"bar": "missed, with an error in a change of 37% (45% among films), against a bar of 15% and 90% for predicting no change", "least_change_taken_as_resolved": "57%"}, "Tauc gap": {"bar": "missed, with an error in a change of 23%, against a bar of 9% and 39% for predicting no change", "least_change_taken_as_resolved": "26%"}, "mean bond length": {"bar": "missed, with an error in a change of 2.7% among films, against a bar of 2% and 22% for predicting no change", "least_change_taken_as_resolved": "4%"}, "mean coordination number": {"bar": "missed, with an error in a change of 13% (15% among films), against a bar of 10% and 69% for predicting no change", "least_change_taken_as_resolved": "17%"}}}, "atoms_in_the_cell": {"Ba": 10, "Hf": 8, "O": 64, "Ti": 10, "Zr": 9}, "density_g_per_cm3": 5.884, "youngs_modulus_gpa": 103.02, "mean_coordination": 6.459, "mean_bond_length_angstrom": 2.288, "formation_energy_ev_per_atom": -3.519, "static_dielectric_constant": 19.88, "refractive_index": 2.075, "tauc_gap_ev": 4.546, "bulk_modulus_gpa": 75.155, "shear_modulus_gpa": 40.51, "electronic_dielectric_constant": 4.148, "hse06_gap_between_levels_at_gamma_ev": 4.404, "failures": [], "structure_from_the_learned_potential": {"cubic_cell_side_angstrom": 11.325, "positions_angstrom": {"Ba": [[2.005, 2.861, 5.136], [4.701, 0.198, 2.027], [11.212, 0.391, 7.138], [10.521, 9.139, 11.134], [6.075, 5.231, 3.587], [7.347, 8.952, 4.413], [3.358, 3.548, 1.575], [3.911, 6.561, 10.669], [3.903, 6.032, 6.9], [6.847, 10.922, 9.733]], "Hf": [[8.812, 6.492, 1.468], [7.674, 5.668, 6.797], [2.311, 9.432, 5.072], [2.658, 8.818, 1.637], [2.298, 0.305, 10.348], [10.472, 1.6, 11.166], [6.31, 2.805, 7.012], [0.824, 0.305, 2.406]], "O": [[8.924, 2.747, 10.364], [8.209, 3.673, 6.852], [9.367, 9.972, 2.604], [8.566, 7.293, 7.958], [2.835, 2.209, 10.642], [3.391, 7.602, 4.716], [3.025, 10.352, 0.345], [4.311, 0.43, 9.474], [8.327, 4.536, 1.014], [5.448, 2.575, 3.058], [1.106, 5.597, 5.41], [10.336, 6.088, 0.007], [10.877, 9.333, 8.601], [6.179, 6.27, 8.101], [0.506, 1.821, 9.574], [3.3, 9.172, 6.887], [1.501, 7.856, 0.163], [0.83, 5.377, 2.872], [7.136, 0.057, 3.311], [4.747, 8.576, 1.435], [2.942, 10.054, 3.219], [2.697, 7.266, 8.761], [0.187, 6.931, 7.614], [9.936, 8.101, 4.845], [11.095, 4.559, 9.079], [0.695, 9.63, 1.911], [6.255, 3.199, 9.011], [5.888, 4.488, 6.136], [7.153, 7.396, 2.241], [7.253, 6.654, 5.235], [8.784, 10.022, 6.637], [3.721, 4.078, 9.336], [5.992, 8.38, 10.318], [5.466, 2.495, 11.271], [0.682, 0.282, 0.296], [2.743, 0.131, 5.809], [7.675, 1.151, 7.905], [10.702, 3.238, 4.076], [7.989, 1.926, 1.889], [9.086, 0.098, 11.318], [2.825, 6.712, 2.02], [9.31, 5.362, 3.132], [11.064, 3.12, 6.668], [6.968, 10.263, 1.004], [0.714, 9.18, 6.32], [6.516, 1.479, 5.48], [10.466, 7.452, 2.201], [1.039, 7.935, 3.901], [3.457, 4.841, 4.059], [8.368, 5.1, 9.595], [6.26, 5.566, 10.995], [4.437, 1.995, 7.515], [2.046, 10.683, 8.626], [2.24, 1.602, 2.669], [8.086, 3.317, 4.069], [9.857, 5.468, 6.014], [10.387, 1.263, 2.041], [9.187, 1.271, 5.67], [1.782, 4.888, 11.162], [10.788, 3.465, 0.622], [1.843, 4.327, 7.598], [0.322, 10.672, 4.18], [5.921, 10.657, 6.923], [8.253, 7.815, 11.286]], "Ti": [[2.432, 6.295, 3.85], [6.457, 8.522, 0.829], [4.549, 2.465, 9.535], [9.887, 4.486, 10.404], [10.915, 9.114, 3.419], [6.955, 1.911, 3.666], [8.436, 0.023, 1.821], [0.226, 5.152, 7.096], [9.574, 3.059, 5.635], [7.672, 0.219, 6.46]], "Zr": [[10.02, 8.365, 7.034], [7.064, 3.704, 10.847], [10.749, 6.212, 4.254], [7.258, 6.864, 9.635], [9.518, 3.309, 2.461], [1.654, 3.661, 9.522], [3.996, 11.147, 7.351], [0.81, 6.187, 1.025], [1.595, 8.669, 8.119]]}}, "structure_relaxed_by_dft": {"cubic_cell_side_angstrom": 11.309, "positions_angstrom": {"Ba": [[2.028, 2.859, 5.12], [4.713, 0.223, 1.968], [11.17, 0.392, 7.135], [10.498, 9.129, 11.127], [6.078, 5.225, 3.576], [7.306, 8.941, 4.41], [3.351, 3.582, 1.588], [3.912, 6.554, 10.648], [3.911, 6.023, 6.867], [6.838, 10.899, 9.717]], "Hf": [[8.802, 6.481, 1.462], [7.666, 5.646, 6.785], [2.282, 9.447, 5.058], [2.658, 8.819, 1.641], [2.281, 0.315, 10.337], [10.462, 1.593, 11.144], [6.309, 2.78, 7.018], [0.827, 0.303, 2.416]], "O": [[8.927, 2.736, 10.337], [8.207, 3.65, 6.863], [9.355, 9.959, 2.606], [8.548, 7.268, 7.945], [2.838, 2.216, 10.646], [3.391, 7.625, 4.687], [3.01, 10.352, 0.354], [4.295, 0.431, 9.465], [8.329, 4.524, 1.01], [5.432, 2.575, 3.065], [1.111, 5.598, 5.404], [10.323, 6.078, 0.002], [10.838, 9.321, 8.59], [6.161, 6.269, 8.087], [0.526, 1.789, 9.559], [3.29, 9.159, 6.867], [1.508, 7.868, 0.151], [0.846, 5.374, 2.865], [7.136, 0.059, 3.303], [4.74, 8.588, 1.45], [2.918, 10.093, 3.208], [2.694, 7.229, 8.732], [0.177, 6.911, 7.62], [9.916, 8.073, 4.833], [11.087, 4.544, 9.058], [0.689, 9.611, 1.918], [6.257, 3.166, 9.015], [5.904, 4.471, 6.134], [7.148, 7.384, 2.236], [7.252, 6.648, 5.224], [8.768, 10.003, 6.614], [3.726, 4.081, 9.333], [5.975, 8.367, 10.311], [5.461, 2.477, 11.278], [0.681, 0.28, 0.314], [2.703, 0.149, 5.825], [7.675, 1.139, 7.889], [10.696, 3.244, 4.068], [7.966, 1.933, 1.878], [9.075, 0.091, 11.29], [2.813, 6.71, 2.004], [9.293, 5.355, 3.118], [11.056, 3.109, 6.655], [6.957, 10.254, 0.998], [0.699, 9.139, 6.308], [6.499, 1.471, 5.47], [10.459, 7.439, 2.196], [1.041, 7.928, 3.894], [3.463, 4.851, 4.06], [8.352, 5.083, 9.573], [6.252, 5.54, 10.992], [4.43, 1.996, 7.51], [2.037, 10.652, 8.624], [2.23, 1.623, 2.658], [8.068, 3.32, 4.065], [9.841, 5.445, 6.003], [10.35, 1.243, 2.042], [9.167, 1.273, 5.647], [1.777, 4.89, 11.139], [10.771, 3.448, 0.625], [1.85, 4.316, 7.58], [0.331, 10.651, 4.189], [5.907, 10.639, 6.921], [8.245, 7.806, 11.265]], "Ti": [[2.431, 6.305, 3.848], [6.449, 8.515, 0.834], [4.544, 2.458, 9.531], [9.87, 4.482, 10.375], [10.89, 9.098, 3.416], [6.941, 1.911, 3.663], [8.435, 0.038, 1.82], [0.232, 5.136, 7.086], [9.563, 3.058, 5.626], [7.654, 0.208, 6.44]], "Zr": [[9.999, 8.343, 7.02], [7.063, 3.679, 10.847], [10.738, 6.194, 4.238], [7.247, 6.85, 9.618], [9.505, 3.305, 2.456], [1.667, 3.659, 9.513], [3.968, 11.116, 7.357], [0.815, 6.199, 1.017], [1.582, 8.644, 8.107]]}}, "run_times": ["melt and quench on the learned potential PET-MAD-S 1.6 (with VASP's single points, to correct its pressure), 6 runs (98 to 101 atoms): 5,873 to 9,004 s each on 4 vCPUs (AMD EPYC).", "r²SCAN+rVV10 relaxation in VASP, 6 runs (98 to 101 atoms): 376 to 1,804 s each on 16 vCPUs (AMD EPYC, Intel Xeon).", "r²SCAN response to a field in VASP, 4 runs (101 atoms): 1,442 to 2,218 s each on 16 vCPUs (AMD EPYC, Intel Xeon).", "r²SCAN+rVV10 force constants in VASP, 4 runs (101 atoms): 359 to 1,220 s each on 16 vCPUs (AMD EPYC, Intel Xeon).", "r²SCAN+rVV10 elastic constants in VASP, 6 runs (98 to 101 atoms): 1,084 to 2,614 s each on 16 vCPUs (AMD EPYC).", "HSE06 levels in VASP, 4 runs (101 atoms): 262 to 633 s each on 16 vCPUs (AMD EPYC, Intel Xeon).", "r²SCAN optical spectrum in VASP, 4 runs (101 atoms): 644 to 1,747 s each on 16 vCPUs (AMD EPYC, Intel Xeon)."]}